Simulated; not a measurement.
{"series": "A radical breaks one of a surface atom's bonds (the etchant: X; the surface: Si(111), with one H on each top Si atom; the site: 1; the bond: to *Si (a back bond); the atom's end groups: X₃; the atom's bonds to the solid: 1; the atom that the radical attacks: the reacting one; the added atom: Si)", "what_changes": "the halogen X", "about": "These values are gathered from the members' own records, and the series may have further members that aren't given here. A pair of members is compared in the methods that have both. The methods disagree on it if two put it in opposite orders, each by more than any stated margin, and it's otherwise too close to tell if one is within that margin. Signs are counted likewise. A percentage is null where the mean size is within the margin. Agreement between methods doesn't show that they're right.", "quantities": [{"quantity": "the barrier from the lowest earlier minimum on the surface to the saddle, in eV", "methods_and_checks": [{"for": ["F", "Br", "I"], "about": "Plane-wave PAW DFT on slabs in the DFT code, with no zero-point terms. A learned potential proposed the structures, r²SCAN+rVV10 converged them, and any other method is a single point on those. For five abstractions of H from silanes and germane by H or Br atoms in the gas, whose measured activation energies are 0.03 to 0.22 eV, r²SCAN+rVV10 and HSE06-D3(BJ) gave no barrier, and CCSD(T) on r²SCAN+rVV10's paths was 67% too low, so all missed our mark. The highest step of one atom's removal didn't predict the measured activation energies of eight whole etches of Si and SiO₂, and missed our mark. Three of those, all by halogens or their atoms, had a stage for which no path to a stable product was found, and the other five were off by 0.8 eV on average (about 80%). RPBE has no dispersion term, so can put a state that dispersion binds, as it does a large adsorbed molecule, far too high. The methods' agreement is therefore also counted without it. A value “on a cluster” is a hybrid's on the slab, corrected to the named method on a cluster that is cut from it, and so isn't independent of that hybrid's."}, {"for": ["Cl"], "about": "Plane-wave PAW DFT on slabs in the DFT code, with no zero-point terms. A learned potential proposed the structures, r²SCAN+rVV10 converged them, and any other method is a single point on those. For five abstractions of H from silanes and germane by H or Br atoms in the gas, whose measured activation energies are 0.03 to 0.22 eV, r²SCAN+rVV10 and HSE06-D3(BJ) gave no barrier, and CCSD(T) on r²SCAN+rVV10's paths was 67% too low, so all missed our mark. The highest step of one atom's removal didn't predict the measured activation energies of eight whole etches of Si and SiO₂, and missed our mark. Three of those, all by halogens or their atoms, had a stage for which no path to a stable product was found, and the other five were off by 0.8 eV on average (about 80%). RPBE has no dispersion term, so can put a state that dispersion binds, as it does a large adsorbed molecule, far too high. The methods' agreement is therefore also counted without it."}], "members": [{"member": "F", "note": "A path with no barrier was found."}, {"member": "Cl", "note": "Only a part of the step has a saddle."}, {"member": "Br", "note": "Its own record lists a doubt. One of its states has partly filled levels, and so no true spin state.", "r²SCAN+rVV10": 0.39, "HSE06-D3(BJ)": 0.61, "rev-vdW-DF2": 0.28, "RPBE": 0.48}, {"member": "I", "note": "Its own record lists a doubt. One of its states has partly filled levels, and so no true spin state.", "r²SCAN+rVV10": 1.18, "HSE06-D3(BJ)": 1.43, "rev-vdW-DF2": 1.01, "RPBE": 1.11}], "agreement": {"margin": 0.03, "all methods but RPBE": {"on_each_member's_sign": {"agree": 2, "disagree": 0}, "on_each_pair's_order": {"agree": 1, "disagree": 0}}, "all methods": {"on_each_member's_sign": {"agree": 2, "disagree": 0}, "on_each_pair's_order": {"agree": 1, "disagree": 0}}, "HSE06-D3(BJ) against r²SCAN+rVV10": {"on_each_member's_sign": {"agree": 2, "disagree": 0}, "on_each_pair's_order": {"agree": 1, "disagree": 0}, "mean_difference": 0.235, "mean_absolute_difference_as_percent_of_the_mean_size": 29.9, "mean_absolute_difference_in_changes_between_members_as_percent_of_their_mean_size": 3.8}, "rev-vdW-DF2 against r²SCAN+rVV10": {"on_each_member's_sign": {"agree": 2, "disagree": 0}, "on_each_pair's_order": {"agree": 1, "disagree": 0}, "mean_difference": -0.14, "mean_absolute_difference_as_percent_of_the_mean_size": 17.8, "mean_absolute_difference_in_changes_between_members_as_percent_of_their_mean_size": 7.6}, "RPBE against r²SCAN+rVV10": {"on_each_member's_sign": {"agree": 2, "disagree": 0}, "on_each_pair's_order": {"agree": 1, "disagree": 0}, "mean_difference": 0.01, "mean_absolute_difference_as_percent_of_the_mean_size": 10.2, "mean_absolute_difference_in_changes_between_members_as_percent_of_their_mean_size": 20.3}}}, {"quantity": "the largest rise on the whole way from the reactants to the products, any desorption included, in eV", "methods_and_checks": [{"for": ["F", "Br", "I"], "about": "Plane-wave PAW DFT on slabs in the DFT code, with no zero-point terms. A learned potential proposed the structures, r²SCAN+rVV10 converged them, and any other method is a single point on those. For five abstractions of H from silanes and germane by H or Br atoms in the gas, whose measured activation energies are 0.03 to 0.22 eV, r²SCAN+rVV10 and HSE06-D3(BJ) gave no barrier, and CCSD(T) on r²SCAN+rVV10's paths was 67% too low, so all missed our mark. The highest step of one atom's removal didn't predict the measured activation energies of eight whole etches of Si and SiO₂, and missed our mark. Three of those, all by halogens or their atoms, had a stage for which no path to a stable product was found, and the other five were off by 0.8 eV on average (about 80%). RPBE has no dispersion term, so can put a state that dispersion binds, as it does a large adsorbed molecule, far too high. The methods' agreement is therefore also counted without it. A value “on a cluster” is a hybrid's on the slab, corrected to the named method on a cluster that is cut from it, and so isn't independent of that hybrid's."}, {"for": ["Cl"], "about": "Plane-wave PAW DFT on slabs in the DFT code, with no zero-point terms. A learned potential proposed the structures, r²SCAN+rVV10 converged them, and any other method is a single point on those. For five abstractions of H from silanes and germane by H or Br atoms in the gas, whose measured activation energies are 0.03 to 0.22 eV, r²SCAN+rVV10 and HSE06-D3(BJ) gave no barrier, and CCSD(T) on r²SCAN+rVV10's paths was 67% too low, so all missed our mark. The highest step of one atom's removal didn't predict the measured activation energies of eight whole etches of Si and SiO₂, and missed our mark. Three of those, all by halogens or their atoms, had a stage for which no path to a stable product was found, and the other five were off by 0.8 eV on average (about 80%). RPBE has no dispersion term, so can put a state that dispersion binds, as it does a large adsorbed molecule, far too high. The methods' agreement is therefore also counted without it."}], "members": [{"member": "F", "note": "No saddle was found. Its own record lists a doubt.", "r²SCAN+rVV10": 0.22, "CCSD(T) on a cluster": 0.2, "HSE06-D3(BJ)": 0.27, "rev-vdW-DF2": 0.2, "RPBE": 0.0, "ωB97M-V on a cluster": 0.24}, {"member": "Cl", "note": "Its own record lists a doubt.", "r²SCAN+rVV10": 0.31, "HSE06-D3(BJ)": 0.5, "rev-vdW-DF2": 0.34, "RPBE": 0.0}, {"member": "Br", "note": "Its own record lists a doubt. One of its states has partly filled levels, and so no true spin state.", "r²SCAN+rVV10": 0.39, "HSE06-D3(BJ)": 0.61, "rev-vdW-DF2": 0.39, "RPBE": 0.48}, {"member": "I", "note": "Its own record lists a doubt. One of its states has partly filled levels, and so no true spin state.", "r²SCAN+rVV10": 1.18, "HSE06-D3(BJ)": 1.43, "rev-vdW-DF2": 1.01, "RPBE": 1.11}], "agreement": {"margin": 0.03, "all methods but CCSD(T) on a cluster and RPBE and ωB97M-V on a cluster": {"on_each_member's_sign": {"agree": 4, "disagree": 0}, "on_each_pair's_order": {"agree": 6, "disagree": 0}}, "all methods": {"on_each_member's_sign": {"agree": 2, "disagree": 0, "too_close_to_tell": 2}, "on_each_pair's_order": {"agree": 5, "disagree": 0, "too_close_to_tell": 1}}, "HSE06-D3(BJ) against r²SCAN+rVV10": {"on_each_member's_sign": {"agree": 4, "disagree": 0}, "on_each_pair's_order": {"agree": 6, "disagree": 0}, "mean_difference": 0.177, "mean_absolute_difference_as_percent_of_the_mean_size": 33.8, "mean_absolute_difference_in_changes_between_members_as_percent_of_their_mean_size": 21.3}, "rev-vdW-DF2 against r²SCAN+rVV10": {"on_each_member's_sign": {"agree": 4, "disagree": 0}, "on_each_pair's_order": {"agree": 6, "disagree": 0}, "mean_difference": -0.04, "mean_absolute_difference_as_percent_of_the_mean_size": 10.5, "mean_absolute_difference_in_changes_between_members_as_percent_of_their_mean_size": 20.9}, "RPBE against r²SCAN+rVV10": {"on_each_member's_sign": {"agree": 2, "disagree": 0, "too_close_to_tell": 2}, "on_each_pair's_order": {"agree": 5, "disagree": 0, "too_close_to_tell": 1}, "mean_difference": -0.127, "mean_absolute_difference_as_percent_of_the_mean_size": 32.9, "mean_absolute_difference_in_changes_between_members_as_percent_of_their_mean_size": 45.6}}}, {"quantity": "the saddle's energy from the gas, in eV", "methods_and_checks": [{"for": ["F", "Br", "I"], "about": "Plane-wave PAW DFT on slabs in the DFT code, with no zero-point terms. A learned potential proposed the structures, r²SCAN+rVV10 converged them, and any other method is a single point on those. For five abstractions of H from silanes and germane by H or Br atoms in the gas, whose measured activation energies are 0.03 to 0.22 eV, r²SCAN+rVV10 and HSE06-D3(BJ) gave no barrier, and CCSD(T) on r²SCAN+rVV10's paths was 67% too low, so all missed our mark. The highest step of one atom's removal didn't predict the measured activation energies of eight whole etches of Si and SiO₂, and missed our mark. Three of those, all by halogens or their atoms, had a stage for which no path to a stable product was found, and the other five were off by 0.8 eV on average (about 80%). RPBE has no dispersion term, so can put a state that dispersion binds, as it does a large adsorbed molecule, far too high. The methods' agreement is therefore also counted without it. A value “on a cluster” is a hybrid's on the slab, corrected to the named method on a cluster that is cut from it, and so isn't independent of that hybrid's."}, {"for": ["Cl"], "about": "Plane-wave PAW DFT on slabs in the DFT code, with no zero-point terms. A learned potential proposed the structures, r²SCAN+rVV10 converged them, and any other method is a single point on those. For five abstractions of H from silanes and germane by H or Br atoms in the gas, whose measured activation energies are 0.03 to 0.22 eV, r²SCAN+rVV10 and HSE06-D3(BJ) gave no barrier, and CCSD(T) on r²SCAN+rVV10's paths was 67% too low, so all missed our mark. The highest step of one atom's removal didn't predict the measured activation energies of eight whole etches of Si and SiO₂, and missed our mark. Three of those, all by halogens or their atoms, had a stage for which no path to a stable product was found, and the other five were off by 0.8 eV on average (about 80%). RPBE has no dispersion term, so can put a state that dispersion binds, as it does a large adsorbed molecule, far too high. The methods' agreement is therefore also counted without it."}], "members": [{"member": "F", "note": "A path with no barrier was found."}, {"member": "Cl", "note": "Only a part of the step has a saddle."}, {"member": "Br", "note": "Its own record lists a doubt. One of its states has partly filled levels, and so no true spin state.", "r²SCAN+rVV10": 0.04, "HSE06-D3(BJ)": 0.3, "rev-vdW-DF2": -0.13, "RPBE": 0.32}, {"member": "I", "note": "Its own record lists a doubt. One of its states has partly filled levels, and so no true spin state.", "r²SCAN+rVV10": 0.54, "HSE06-D3(BJ)": 0.73, "rev-vdW-DF2": 0.3, "RPBE": 0.86}], "agreement": {"margin": 0.03, "all methods but RPBE": {"on_each_member's_sign": {"agree": 1, "disagree": 1}, "on_each_pair's_order": {"agree": 1, "disagree": 0}}, "all methods": {"on_each_member's_sign": {"agree": 1, "disagree": 1}, "on_each_pair's_order": {"agree": 1, "disagree": 0}}, "HSE06-D3(BJ) against r²SCAN+rVV10": {"on_each_member's_sign": {"agree": 2, "disagree": 0}, "on_each_pair's_order": {"agree": 1, "disagree": 0}, "mean_difference": 0.225, "mean_absolute_difference_as_percent_of_the_mean_size": 77.6, "mean_absolute_difference_in_changes_between_members_as_percent_of_their_mean_size": 14.0}, "rev-vdW-DF2 against r²SCAN+rVV10": {"on_each_member's_sign": {"agree": 1, "disagree": 1}, "on_each_pair's_order": {"agree": 1, "disagree": 0}, "mean_difference": -0.205, "mean_absolute_difference_as_percent_of_the_mean_size": 70.7, "mean_absolute_difference_in_changes_between_members_as_percent_of_their_mean_size": 14.0}, "RPBE against r²SCAN+rVV10": {"on_each_member's_sign": {"agree": 2, "disagree": 0}, "on_each_pair's_order": {"agree": 1, "disagree": 0}, "mean_difference": 0.3, "mean_absolute_difference_as_percent_of_the_mean_size": 103.4, "mean_absolute_difference_in_changes_between_members_as_percent_of_their_mean_size": 8.0}}}, {"quantity": "the reaction energy, in eV", "methods_and_checks": [{"for": ["F", "Br", "I"], "about": "Plane-wave PAW DFT on slabs in the DFT code, with no zero-point terms. A learned potential proposed the structures, r²SCAN+rVV10 converged them, and any other method is a single point on those. For five abstractions of H from silanes and germane by H or Br atoms in the gas, whose measured activation energies are 0.03 to 0.22 eV, r²SCAN+rVV10 and HSE06-D3(BJ) gave no barrier, and CCSD(T) on r²SCAN+rVV10's paths was 67% too low, so all missed our mark. The highest step of one atom's removal didn't predict the measured activation energies of eight whole etches of Si and SiO₂, and missed our mark. Three of those, all by halogens or their atoms, had a stage for which no path to a stable product was found, and the other five were off by 0.8 eV on average (about 80%). RPBE has no dispersion term, so can put a state that dispersion binds, as it does a large adsorbed molecule, far too high. The methods' agreement is therefore also counted without it. A value “on a cluster” is a hybrid's on the slab, corrected to the named method on a cluster that is cut from it, and so isn't independent of that hybrid's."}, {"for": ["Cl"], "about": "Plane-wave PAW DFT on slabs in the DFT code, with no zero-point terms. A learned potential proposed the structures, r²SCAN+rVV10 converged them, and any other method is a single point on those. For five abstractions of H from silanes and germane by H or Br atoms in the gas, whose measured activation energies are 0.03 to 0.22 eV, r²SCAN+rVV10 and HSE06-D3(BJ) gave no barrier, and CCSD(T) on r²SCAN+rVV10's paths was 67% too low, so all missed our mark. The highest step of one atom's removal didn't predict the measured activation energies of eight whole etches of Si and SiO₂, and missed our mark. Three of those, all by halogens or their atoms, had a stage for which no path to a stable product was found, and the other five were off by 0.8 eV on average (about 80%). RPBE has no dispersion term, so can put a state that dispersion binds, as it does a large adsorbed molecule, far too high. The methods' agreement is therefore also counted without it."}], "members": [{"member": "F", "note": "Its own record lists a doubt.", "r²SCAN+rVV10": -3.77, "CCSD(T) on a cluster": -3.74, "HSE06-D3(BJ)": -3.5, "rev-vdW-DF2": -3.82, "RPBE": -3.88, "ωB97M-V on a cluster": -3.62}, {"member": "Cl", "note": "Its own record lists a doubt.", "r²SCAN+rVV10": -1.63, "HSE06-D3(BJ)": -1.31, "rev-vdW-DF2": -1.5, "RPBE": -2.09}, {"member": "Br", "note": "Its own record lists a doubt. One of its states has partly filled levels, and so no true spin state.", "r²SCAN+rVV10": -0.95, "CCSD(T) on a cluster": -0.57, "HSE06-D3(BJ)": -0.56, "rev-vdW-DF2": -0.83, "RPBE": -1.52, "ωB97M-V on a cluster": -0.55}, {"member": "I", "note": "Its own record lists a doubt. One of its states has partly filled levels, and so no true spin state.", "r²SCAN+rVV10": -0.3, "HSE06-D3(BJ)": 0.13, "rev-vdW-DF2": -0.22, "RPBE": -1.04, "ωB97M-V on a cluster": 0.19}], "agreement": {"margin": 0.03, "all methods but CCSD(T) on a cluster and RPBE and ωB97M-V on a cluster": {"on_each_member's_sign": {"agree": 3, "disagree": 1}, "on_each_pair's_order": {"agree": 6, "disagree": 0}}, "all methods": {"on_each_member's_sign": {"agree": 3, "disagree": 1}, "on_each_pair's_order": {"agree": 6, "disagree": 0}}, "HSE06-D3(BJ) against r²SCAN+rVV10": {"on_each_member's_sign": {"agree": 3, "disagree": 1}, "on_each_pair's_order": {"agree": 6, "disagree": 0}, "mean_difference": 0.352, "mean_absolute_difference_as_percent_of_the_mean_size": 21.2, "mean_absolute_difference_in_changes_between_members_as_percent_of_their_mean_size": 5.0}, "rev-vdW-DF2 against r²SCAN+rVV10": {"on_each_member's_sign": {"agree": 4, "disagree": 0}, "on_each_pair's_order": {"agree": 6, "disagree": 0}, "mean_difference": 0.07, "mean_absolute_difference_as_percent_of_the_mean_size": 5.7, "mean_absolute_difference_in_changes_between_members_as_percent_of_their_mean_size": 5.2}, "RPBE against r²SCAN+rVV10": {"on_each_member's_sign": {"agree": 4, "disagree": 0}, "on_each_pair's_order": {"agree": 6, "disagree": 0}, "mean_difference": -0.47, "mean_absolute_difference_as_percent_of_the_mean_size": 28.3, "mean_absolute_difference_in_changes_between_members_as_percent_of_their_mean_size": 18.0}, "ωB97M-V on a cluster against r²SCAN+rVV10": {"on_each_member's_sign": {"agree": 2, "disagree": 1}, "on_each_pair's_order": {"agree": 3, "disagree": 0}, "mean_difference": 0.347, "mean_absolute_difference_as_percent_of_the_mean_size": 20.7, "mean_absolute_difference_in_changes_between_members_as_percent_of_their_mean_size": 9.8}, "CCSD(T) on a cluster against r²SCAN+rVV10": {"on_each_member's_sign": {"agree": 2, "disagree": 0}, "on_each_pair's_order": {"agree": 1, "disagree": 0}, "mean_difference": 0.205, "mean_absolute_difference_as_percent_of_the_mean_size": 8.7, "mean_absolute_difference_in_changes_between_members_as_percent_of_their_mean_size": 12.4}}}, {"quantity": "the adsorption energy, in eV", "methods_and_checks": [{"for": ["Cl"], "about": "Plane-wave PAW DFT on slabs in the DFT code, with no zero-point terms. A learned potential proposed the structures, r²SCAN+rVV10 converged them, and any other method is a single point on those. For five abstractions of H from silanes and germane by H or Br atoms in the gas, whose measured activation energies are 0.03 to 0.22 eV, r²SCAN+rVV10 and HSE06-D3(BJ) gave no barrier, and CCSD(T) on r²SCAN+rVV10's paths was 67% too low, so all missed our mark. The highest step of one atom's removal didn't predict the measured activation energies of eight whole etches of Si and SiO₂, and missed our mark. Three of those, all by halogens or their atoms, had a stage for which no path to a stable product was found, and the other five were off by 0.8 eV on average (about 80%). RPBE has no dispersion term, so can put a state that dispersion binds, as it does a large adsorbed molecule, far too high. The methods' agreement is therefore also counted without it."}, {"for": ["Br", "I"], "about": "Plane-wave PAW DFT on slabs in the DFT code, with no zero-point terms. A learned potential proposed the structures, r²SCAN+rVV10 converged them, and any other method is a single point on those. For five abstractions of H from silanes and germane by H or Br atoms in the gas, whose measured activation energies are 0.03 to 0.22 eV, r²SCAN+rVV10 and HSE06-D3(BJ) gave no barrier, and CCSD(T) on r²SCAN+rVV10's paths was 67% too low, so all missed our mark. The highest step of one atom's removal didn't predict the measured activation energies of eight whole etches of Si and SiO₂, and missed our mark. Three of those, all by halogens or their atoms, had a stage for which no path to a stable product was found, and the other five were off by 0.8 eV on average (about 80%). RPBE has no dispersion term, so can put a state that dispersion binds, as it does a large adsorbed molecule, far too high. The methods' agreement is therefore also counted without it. A value “on a cluster” is a hybrid's on the slab, corrected to the named method on a cluster that is cut from it, and so isn't independent of that hybrid's."}], "members": [{"member": "Cl", "note": "Its own record lists a doubt.", "r²SCAN+rVV10": -0.33, "HSE06-D3(BJ)": -0.18, "rev-vdW-DF2": -0.44, "RPBE": -0.23}, {"member": "Br", "note": "Its own record lists a doubt. One of its states has partly filled levels, and so no true spin state.", "r²SCAN+rVV10": -0.35, "CCSD(T) on a cluster": -0.15, "HSE06-D3(BJ)": -0.31, "rev-vdW-DF2": -0.41, "RPBE": -0.16, "ωB97M-V on a cluster": -0.19}, {"member": "I", "note": "Its own record lists a doubt. One of its states has partly filled levels, and so no true spin state.", "r²SCAN+rVV10": -0.64, "HSE06-D3(BJ)": -0.7, "rev-vdW-DF2": -0.71, "RPBE": -0.25}], "agreement": {"margin": 0.03, "all methods but RPBE and CCSD(T) on a cluster and ωB97M-V on a cluster": {"on_each_member's_sign": {"agree": 3, "disagree": 0}, "on_each_pair's_order": {"agree": 2, "disagree": 0, "too_close_to_tell": 1}}, "all methods": {"on_each_member's_sign": {"agree": 3, "disagree": 0}, "on_each_pair's_order": {"agree": 1, "disagree": 1, "too_close_to_tell": 1}}, "HSE06-D3(BJ) against r²SCAN+rVV10": {"on_each_member's_sign": {"agree": 3, "disagree": 0}, "on_each_pair's_order": {"agree": 2, "disagree": 0, "too_close_to_tell": 1}, "mean_difference": 0.0433, "mean_absolute_difference_as_percent_of_the_mean_size": 18.9, "mean_absolute_difference_in_changes_between_members_as_percent_of_their_mean_size": 67.7}, "rev-vdW-DF2 against r²SCAN+rVV10": {"on_each_member's_sign": {"agree": 3, "disagree": 0}, "on_each_pair's_order": {"agree": 2, "disagree": 0, "too_close_to_tell": 1}, "mean_difference": -0.08, "mean_absolute_difference_as_percent_of_the_mean_size": 18.2, "mean_absolute_difference_in_changes_between_members_as_percent_of_their_mean_size": 16.1}, "RPBE against r²SCAN+rVV10": {"on_each_member's_sign": {"agree": 3, "disagree": 0}, "on_each_pair's_order": {"agree": 1, "disagree": 0, "too_close_to_tell": 2}, "mean_difference": 0.227, "mean_absolute_difference_as_percent_of_the_mean_size": 51.5, "mean_absolute_difference_in_changes_between_members_as_percent_of_their_mean_size": 93.5}}}]}